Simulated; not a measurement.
{"material": "amorphous SiO₂/largely crystalline HfO₂ with an oxide layer of 50% Ce and 50% Yb, at 3.6×10¹⁴ cations/cm²", "family": "thinner and thicker dipole layers between amorphous silica and largely crystalline hafnia", "design": {"dopant": "Ce", "codopant": "Yb", "share": 50, "cations": 4}, "added_cations_1e14_per_cm2": {"Ce": 1.81, "Yb": 1.81}, "method": "Learned potentials made this structure. NEP89 quenched the two films, and PET-MAD relaxed them, and then, with every mass set to 25 u, melted the middle of the stack at 5000 K, held it at 3200 K for 4.5 ps, cooled it to 1400 K in 9 ps and then to 100 K, and relaxed it. r²SCAN in VASP at 420 eV (PAW, Γ point, dipole correction) then relaxed it for up to 12 steps, towards 0.12 eV/Å. Atoms tagged 0 stayed where the potentials put them, and those tagged 2 moved as one body. A threshold shift is the vacuum step of a blank, which is the same stack with a layer of HfO₂, less this stack's. The learned potential is poor for open 4f shells, so it melted Lu in place of Yb, and only the DFT relaxation tells the two apart. There Yb is trivalent, with its 4f electrons held in the core, so their levels are left out of the gap. Our DFT code has no PAW file of Eu, Gd or Yb with 4f in the core, so VASP calculated these cells. The undoped ones are our DFT code's. The blank's layer has as many cations as this one. What HSE06 adds to the blank is taken from a blank with eight. No cell was tested for whether bonds still join the silica to the hafnia.", "check_against_measurements": "At this dose the method failed its check. With La, Al and Y, mean shifts from the blank were 0.165 V off, where predicting no shift gives 0.166, though the three came out in the measured order. From the stack with no layer, which wasn't the check's zero, they were 0.05 V off. The measured values were interpolated or scaled from other doses, and the other elements and quantities are unchecked at this one. No measured shift was compared for Ce. No measured shift was compared for Yb.", "limits": "There is no silicon channel, gate metal or fixed charge, and the layer was put at the interface by hand. The potentials have no explicit long-range electrostatics. PET-MAD's energies favour large dipoles more than r²SCAN's do, so it probably exaggerates differences between layers. The slab's free faces can set its gap. The melt's height is fixed by an assumed volume for each oxide, which the added thickness mostly repeats.", "note": "This is one small glass. Its step scatters from glass to glass by 0.6 to 1.2 V, depending on the layer, so only the mean of many is a prediction. A state's shares are of its weight inside VASP's PAW spheres, and another division would give other shares.", "zero_of_the_shifts": "The blank only adds HfO₂ to HfO₂, which should shift nothing, yet its vacuum step lies 0.21 ± 0.05 V from that of the stack with no layer, for an unknown cause. So the zero of these shifts is unsure by about that much, and those from the blank were mostly more negative than the measured ones.", "threshold_shift_of_all_cells_V": {"mean": -0.228, "standard_error": 0.074, "cells": 122, "mean_from_the_stack_with_no_layer": -0.015}, "r2SCAN": {"vacuum_step_hafnia_less_silica_eV": 0.252, "slab_gap_eV": 1.115, "highest_filled_state_shares": {"Si": 0.0, "O": 0.94, "Hf": 0.06, "Ce": 0.0, "Yb": 0.01}, "lowest_empty_state_shares": {"Si": 0.0, "O": 0.01, "Hf": 0.0, "Ce": 0.99, "Yb": 0.0}, "threshold_shift_V": -1.693, "largest_force_left_eV_per_angstrom": 0.172, "dopants": {"Ce": {"effective_coordination_number": 4.36, "oxygen_bond_angstrom": 2.184, "share_of_its_oxygens_on_Si": 0.38, "share_of_its_oxygens_on_Hf": 0.75}, "Yb": {"effective_coordination_number": 4.38, "oxygen_bond_angstrom": 2.131, "share_of_its_oxygens_on_Si": 0.89, "share_of_its_oxygens_on_Hf": 0.22}}, "Si_O_Si_bridges": 40, "oxygens_on_one_Si": 16, "O_O_bonds": 0}, "structure_from_the_learned_potentials": {"cell_angstrom": [10.5, 10.5, 28.0], "elements": "Si Si Si O O Si O Si O O O O O Si O Si O Si O O O Si O O Si O O O O O Si Si Si O Si Si O Si O O O O Si O Si O O O O O Si Si O O O Si Si O O O Si O O Si O O O O O O O O O O Hf O Hf Hf Hf O O Hf O O O O O O Hf Hf O Hf Hf O O Hf Hf O O Hf Hf Hf O O O Hf O Hf O Hf Hf O O O O O Hf O O Hf O O O O O O O O O O Hf O O O O O Hf O O Hf O O O Hf Ce O O O Yb O Ce Yb O O O", "tags": "01111111100001010101110111110010001100111110011111000000000100001001011121112222112112211221212212122121211122121112112211112121121122212122222111111111111", "positions_angstrom": [[6.223, 4.49, 6.643], [6.745, 4.515, 9.716], [9.113, 2.014, 10.759], [3.894, 2.873, 11.912], [7.479, 7.788, 11.908], [2.355, 5.901, 9.834], [1.97, 7.245, 10.633], [1.347, 4.817, 14.67], [2.316, 4.209, 13.552], [4.187, 0.811, 5.992], [7.568, 8.087, 6.094], [6.368, 3.982, 8.171], [7.666, 4.291, 5.895], [7.057, 3.342, 12.484], [9.73, 7.758, 7.575], [3.456, 1.35, 11.784], [4.166, 2.169, 8.187], [4.331, 9.285, 17.088], [9.373, 4.705, 7.83], [9.96, 0.685, 11.062], [3.068, 10.37, 17.18], [0.739, 0.467, 12.05], [4.89, 8.663, 6.448], [0.472, 3.661, 15.45], [6.339, 8.937, 11.793], [5.92, 5.908, 10.041], [5.115, 8.278, 10.813], [6.946, 10.137, 10.857], [3.679, 10.112, 8.286], [10.27, 10.38, 7.303], [7.425, 0.151, 9.426], [9.988, 9.17, 8.317], [6.169, 7.696, 6.903], [6.127, 0.39, 8.468], [5.084, 7.2, 9.611], [3.414, 4.318, 12.345], [9.416, 6.224, 5.546], [9.2, 7.764, 6.041], [10.021, 3.242, 10.234], [2.877, 4.919, 10.96], [5.817, 6.784, 14.468], [9.977, 7.77, 10.754], [0.923, 8.425, 10.481], [8.571, 9.499, 8.994], [10.389, 3.931, 8.842], [3.688, 6.594, 9.004], [8.144, 1.591, 9.521], [8.22, 5.103, 9.938], [1.11, 5.13, 9.095], [6.042, 9.559, 13.23], [9.216, 4.729, 6.199], [3.746, 9.859, 6.666], [6.428, 7.874, 8.527], [5.076, 3.48, 6.038], [2.205, 9.547, 6.125], [0.645, 10.102, 5.97], [0.906, 2.618, 6.3], [0.977, 9.071, 8.937], [0.717, 1.18, 5.498], [6.398, 3.542, 10.965], [3.995, 2.358, 6.566], [5.842, 6.102, 6.605], [2.51, 2.918, 6.174], [4.596, 0.791, 8.949], [4.355, 0.79, 10.524], [0.59, 2.769, 7.92], [10.373, 3.712, 5.624], [1.135, 9.386, 11.779], [10.183, 8.895, 5.275], [7.53, 4.691, 13.307], [1.891, 1.347, 11.36], [4.608, 5.148, 12.956], [9.82, 4.59, 20.903], [8.692, 9.594, 14.304], [8.953, 4.665, 14.979], [6.488, 7.216, 17.217], [1.07, 0.455, 21.196], [6.319, 8.363, 22.293], [2.815, 3.116, 22.295], [6.319, 9.837, 20.904], [4.603, 1.083, 19.094], [0.581, 4.064, 17.472], [6.319, 1.864, 20.711], [0.652, 8.088, 17.736], [4.68, 5.69, 18.963], [4.567, 1.82, 22.668], [1.069, 1.825, 22.668], [8.699, 8.558, 18.448], [6.36, 1.414, 18.0], [9.819, 3.118, 22.296], [2.82, 9.84, 20.91], [9.829, 6.845, 18.486], [6.316, 3.115, 22.295], [6.025, 2.732, 13.588], [1.069, 7.073, 22.669], [9.822, 8.368, 22.297], [9.385, 0.884, 15.017], [2.82, 1.867, 20.71], [8.602, 6.898, 14.72], [4.569, 0.453, 21.195], [4.567, 5.701, 21.189], [9.629, 0.726, 18.249], [6.322, 7.113, 20.706], [5.326, 1.546, 16.36], [8.065, 1.82, 22.667], [6.871, 8.132, 18.897], [7.886, 0.475, 19.158], [2.791, 1.526, 18.568], [8.07, 7.07, 22.662], [1.068, 5.706, 21.193], [6.386, 5.115, 17.824], [1.065, 4.267, 22.722], [9.661, 5.474, 16.957], [1.106, 5.62, 18.83], [1.019, 8.393, 14.724], [4.568, 4.261, 22.716], [1.475, 9.167, 16.447], [0.342, 0.734, 13.56], [9.825, 1.869, 20.712], [2.82, 8.365, 22.295], [4.99, 9.422, 15.634], [6.704, 3.279, 18.292], [8.33, 2.388, 12.113], [3.638, 0.608, 13.17], [8.067, 4.262, 22.718], [2.458, 3.347, 17.872], [9.822, 9.84, 20.909], [7.894, 6.053, 19.05], [8.159, 0.724, 16.706], [6.318, 4.587, 20.903], [5.681, 4.848, 14.598], [0.225, 0.238, 16.463], [4.57, 7.068, 22.662], [2.818, 7.117, 20.709], [9.83, 7.119, 20.709], [7.208, 4.752, 15.984], [8.068, 5.702, 21.191], [5.476, 9.436, 18.211], [2.816, 4.589, 20.907], [8.069, 0.451, 21.196], [4.571, 9.51, 22.72], [8.068, 9.512, 22.721], [1.071, 9.515, 22.725], [3.23, 5.907, 17.59], [9.942, 7.886, 13.471], [8.73, 2.702, 14.769], [9.932, 2.621, 17.986], [3.402, 7.898, 17.146], [5.271, 0.801, 14.389], [0.141, 5.629, 13.936], [6.915, 8.27, 15.139], [8.142, 7.143, 10.045], [4.672, 5.069, 16.446], [1.091, 0.545, 19.047], [2.005, 5.532, 15.987]]}, "structure_after_r2SCAN": {"cell_angstrom": [10.5, 10.5, 28.0], "elements": "Si Si Si O O Si O Si O O O O O Si O Si O Si O O O Si O O Si O O O O O Si Si Si O Si Si O Si O O O O Si O Si O O O O O Si Si O O O Si Si O O O Si O O Si O O O O O O O O O O Hf O Hf Hf Hf O O Hf O O O O O O Hf Hf O Hf Hf O O Hf Hf O O Hf Hf Hf O O O Hf O Hf O Hf Hf O O O O O Hf O O Hf O O O O O O O O O O Hf O O O O O Hf O O Hf O O O Hf Ce O O O Yb O Ce Yb O O O", "tags": "01111111100001010101110111110010001100111110011111000000000100001001011121112222112112211221212212122121211122121112112211112121121122212122222111111111111", "positions_angstrom": [[6.223, 4.49, 6.643], [6.734, 4.488, 9.712], [9.158, 1.962, 10.689], [3.916, 2.806, 11.816], [7.551, 7.787, 11.808], [2.414, 5.89, 9.717], [2.011, 7.178, 10.601], [1.383, 4.734, 14.45], [2.306, 4.26, 13.244], [4.187, 0.811, 5.992], [7.568, 8.087, 6.094], [6.368, 3.982, 8.171], [7.666, 4.291, 5.895], [7.071, 3.23, 12.407], [9.73, 7.758, 7.575], [3.471, 1.292, 11.744], [4.166, 2.169, 8.187], [4.386, 9.064, 16.901], [9.373, 4.705, 7.83], [10.01, 0.628, 10.952], [3.131, 10.152, 16.998], [0.77, 0.402, 11.965], [4.89, 8.663, 6.448], [0.569, 3.501, 15.167], [6.394, 8.923, 11.752], [5.902, 5.879, 10.003], [5.149, 8.263, 10.802], [6.964, 10.161, 10.841], [3.679, 10.112, 8.286], [10.27, 10.38, 7.303], [7.434, 0.157, 9.404], [9.988, 9.17, 8.317], [6.169, 7.696, 6.903], [6.127, 0.39, 8.468], [5.1, 7.198, 9.593], [3.499, 4.291, 12.149], [9.416, 6.224, 5.546], [9.2, 7.764, 6.041], [10.052, 3.232, 10.236], [3.083, 4.859, 10.705], [5.9, 6.731, 14.317], [10.017, 7.676, 10.666], [0.958, 8.355, 10.439], [8.571, 9.499, 8.994], [10.389, 3.931, 8.842], [3.707, 6.674, 8.898], [8.198, 1.579, 9.432], [8.212, 5.066, 9.934], [1.121, 5.133, 9.042], [6.121, 9.525, 13.192], [9.216, 4.729, 6.199], [3.746, 9.859, 6.666], [6.428, 7.874, 8.527], [5.076, 3.48, 6.038], [2.205, 9.547, 6.125], [0.645, 10.102, 5.97], [0.906, 2.618, 6.3], [0.977, 9.071, 8.937], [0.717, 1.18, 5.498], [6.395, 3.456, 10.902], [3.995, 2.358, 6.566], [5.842, 6.102, 6.605], [2.51, 2.918, 6.174], [4.596, 0.791, 8.949], [4.396, 0.719, 10.518], [0.59, 2.769, 7.92], [10.373, 3.712, 5.624], [1.148, 9.313, 11.733], [10.183, 8.895, 5.275], [7.591, 4.587, 13.172], [1.926, 1.263, 11.259], [4.688, 5.086, 12.803], [9.921, 4.256, 20.624], [8.761, 9.456, 14.178], [8.993, 4.522, 14.823], [6.426, 6.952, 17.083], [1.172, 0.121, 20.917], [6.421, 8.029, 22.014], [2.917, 2.783, 22.016], [6.421, 9.503, 20.625], [4.685, 0.782, 18.885], [0.728, 3.855, 17.18], [6.42, 1.531, 20.431], [0.736, 7.865, 17.578], [4.726, 5.356, 18.752], [4.669, 1.486, 22.389], [1.171, 1.491, 22.389], [8.718, 8.211, 18.033], [6.465, 1.171, 17.879], [9.92, 2.785, 22.016], [2.922, 9.506, 20.63], [9.902, 6.589, 18.246], [6.418, 2.782, 22.016], [6.033, 2.647, 13.512], [1.171, 6.739, 22.39], [9.924, 8.034, 22.018], [9.412, 0.752, 14.905], [2.921, 1.533, 20.431], [8.626, 6.802, 14.602], [4.67, 0.119, 20.916], [4.668, 5.368, 20.909], [9.762, 0.602, 18.085], [6.424, 6.78, 20.427], [5.317, 1.359, 16.316], [8.166, 1.486, 22.387], [6.94, 7.893, 18.693], [8.013, 0.134, 18.911], [2.914, 1.305, 18.324], [8.172, 6.736, 22.383], [1.17, 5.372, 20.913], [6.446, 4.852, 17.655], [1.167, 3.933, 22.443], [9.77, 5.252, 16.715], [1.228, 5.364, 18.565], [1.096, 8.244, 14.588], [4.669, 3.927, 22.437], [1.523, 8.993, 16.322], [0.368, 0.679, 13.464], [9.927, 1.535, 20.432], [2.921, 8.032, 22.016], [5.002, 9.246, 15.436], [6.875, 3.03, 18.075], [8.325, 2.262, 12.023], [3.621, 0.557, 13.135], [8.169, 3.929, 22.438], [2.561, 3.111, 17.612], [9.923, 9.506, 20.629], [7.994, 5.754, 18.796], [8.185, 0.563, 16.528], [6.42, 4.253, 20.624], [5.732, 4.815, 14.462], [0.26, 0.049, 16.303], [4.672, 6.734, 22.383], [2.919, 6.783, 20.429], [9.931, 6.785, 20.43], [7.264, 4.629, 15.814], [8.169, 5.368, 20.912], [5.598, 9.214, 17.961], [2.918, 4.255, 20.628], [8.17, 0.118, 20.916], [4.673, 9.176, 22.441], [8.169, 9.178, 22.442], [1.173, 9.181, 22.446], [3.284, 5.702, 17.418], [9.978, 7.78, 13.36], [8.766, 2.575, 14.65], [10.038, 2.462, 17.725], [3.465, 7.685, 16.991], [5.29, 0.706, 14.335], [0.139, 5.554, 13.788], [6.991, 8.175, 15.124], [8.17, 7.116, 9.951], [4.717, 4.873, 16.246], [1.203, 0.308, 18.788], [2.069, 5.365, 15.793]]}, "run_times": ["melt and quench of 2 cells with the learned potential PET-MAD, 64 runs (155 atoms): 1,972 to 4,486 s each on 4 vCPUs (AMD EPYC, Intel Xeon).", "r²SCAN relaxation in VASP, 128 runs (155 atoms): 1,279 to 12,850 s each on 16 vCPUs (AMD EPYC, Intel Xeon).", "HSE06 single point in VASP, 4 runs (155 atoms): 1,274 to 2,523 s each on 16 vCPUs (AMD EPYC, Intel Xeon)."]}